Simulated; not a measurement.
{"formula": "Yb2(CN2)3", "space_group": "R-3c", "property": "orbital make-up of the electronic states", "method": {"name": "r²SCAN, with Löwdin's projections of the states", "program": "our DFT code", "known_error": "In our tests on 61 crystals, our DFT code and VASP agreed within 0.05 eV on a centre and 1 point on a share nine times in ten, but another choice of orbitals often changes a share by 10 to 60% of itself, and typically moves a centre by 0.1 eV, or by 0.3 for an early metal's d and 0.7 for a metal's p."}, "notes": ["Our DFT code projects the states on free atoms' orbitals, made orthogonal by Löwdin's method, and our own script averages over energy, so counts and shares are approximate.", "A shell's centre is the mean energy of the middle 80% of its filled states, over all its element's atoms, and its marks are the means around their 10% and 90% points. Its count includes its share of the bonds, so a formally empty shell has one too.", "What a shell has below the lowest energy that is counted, as in the 2s bands of N, O and F, is left out, so its count can be short.", "Energies are from the valence-band top, and states are counted down to −12 eV. A shell may have gaps between its marks, so its centre is a mean and needn't be a level. Weight in a distant band can pull a mark far out, and the centre too.", "The shares of the highest filled and the lowest empty state are means over any states that are degenerate with them. Those within 0.3 eV can differ, since a flatter band nearby can outweigh that state.", "The rest of the states lies in shells that aren't named, such as most elements' outer s, or in no orbital, as between the atoms. Most metals' empty p shells aren't projected on, so their neighbours' counts and shares take in part of that weight.", "The d shell of Yb is wide enough to take in part of the neighbours' states, so its weight in the filled states can be too high.", "These states are calculated without spin–orbit coupling, which would split Yb 4f.", "The remaining notes are on the crystal's structure and ground state.", "r²SCAN binds trivalent Yb too weakly, by about 0.6 eV for each Yb atom beyond its usual error, and divalent YbCl₂ by 0.4, in our tests against measurement. It also puts Yb's filled 4f levels too high, which narrows the gap of a compound of divalent Yb or closes it.", "Beside the open 4f shell of trivalent Ce, Eu or Yb, the gap in r²SCAN usually opens at the 4f levels, and was 4 to 8 times too narrow in our tests on five oxides.", "r²SCAN can choose the wrong magnetic order, or give one to a crystal that really has none."], "caution": "The crystal's structure or ground state is in some doubt; see the notes after the results.", "values": {"filled_shells": {"Yb 5d": {"electrons_per_atom": 1.2, "centre_eV": -4.0, "lower_mark_eV": -6.5, "upper_mark_eV": -0.9}, "Yb 4f": {"electrons_per_atom": 13.1, "centre_eV": -1.6, "lower_mark_eV": -2.4, "upper_mark_eV": -0.7}, "C 2p": {"electrons_per_atom": 1.9, "centre_eV": -4.7, "lower_mark_eV": -5.5, "upper_mark_eV": -4.0}, "N 2p": {"electrons_per_atom": 3.9, "centre_eV": -3.29, "lower_mark_eV": -6.1, "upper_mark_eV": -0.5}}, "shares_within_0.3_eV_of_the_valence_band_top_percent": {"N 2p": 68, "Yb 4f": 28, "Yb 5d": 2, "the rest": 2}, "shares_within_0.3_eV_of_the_conduction_band_bottom_percent": {"Yb 4f": 83, "N 2p": 15, "Yb 5d": 1, "C 2p": 1, "the rest": 1}, "shares_of_the_highest_filled_state_percent": {"N 2p": 66, "Yb 4f": 31, "Yb 5d": 1, "the rest": 2}, "shares_of_the_lowest_empty_state_percent": {"Yb 4f": 92, "N 2p": 6, "Yb 5d": 1, "C 2p": 1, "the rest": 1}, "other_spins_edge_below_the_valence_band_top_eV": 0.18, "other_spins_edge_above_the_conduction_band_bottom_eV": 4.12, "top_and_bottom_have_opposite_spins": false}, "structure": {"cell": {"a": 6.293, "c": 29.728}, "sites": [["Yb", "12c", 0, 0, 0.1641], ["C", "18e", 0.2968, 0, 0.25], ["N", "36f", 0.0049, 0.4076, 0.9557]], "relaxed_in": "r²SCAN", "starting_structure": "a calculated one from the Materials Project"}, "ground_state": {"method": "r²SCAN", "program": "our DFT code", "energy_above_hull_meV_per_atom": 0, "magnetic_order": "ferromagnetic", "kind_of_order_is_decided_in_this_method": false}, "notes_on_the_results": {"notes": ["The remaining notes are on the crystal's structure and ground state.", "Learned potentials relaxed some other structures of this formula and put them higher, and DFT didn't calculate them, so one may still be lower.", "A distortion to a lower symmetry strains the crystal by up to 0.2% and shifts atoms by up to 0.02 Å, which is averaged out in the structure that is given."]}, "run_times": {"this_property": ["Our DFT code, r²SCAN single point with density of states, with its SCF unconverged (22 atoms, 108 k-points, 726-point k-mesh for the density of states, spin-polarised): 4.6 min on 16 vCPUs (AMD EPYC).", "Our DFT code, r²SCAN single point with density of states (22 atoms, 108 k-points, 726-point k-mesh for the density of states, spin-polarised): 6.2 min on 32 vCPUs (AMD EPYC).", "Together these used 4.6 vCPU-hours."]}}